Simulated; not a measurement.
{"formula": "C18H18N2O", "space_group": "P2_1", "property": "relaxed structure and formation energy", "method": {"name": "r²SCAN+rVV10", "program": "dft", "known_error": "On molecular and organic crystals with hydrogen in our tests, none with a Hubbard U, it put 14 formation energies 0.1 eV per atom below their measured enthalpies, and made volumes 5% too small, on average. Its competing phases and elements may have used any of our builds. Put on one zero, their energies agreed within 0.13 meV per atom in nine of ten, but about one magnetic run in fifty ended in another state."}, "notes": ["The hull is built from a list of measured and predicted phases of these elements, in the same method. Most of those were relaxed by a learned potential and then loosely by DFT, which in a few left the potential's cell as it was.", "The formation energy leaves out zero-point energy, which matters with so much hydrogen, and in our tests those of compounds rich in N–H bonds lay 0.06 to 0.19 eV per atom below their measured enthalpies.", "The cohesive energy is relative to free atoms, and not to free molecules.", "An organic compound can lie far above the hull and still keep, since its bonds change only over high barriers.", "The groups are judged by their atoms' distances, and leave out bonds to metals.", "A label such as C1 counts that element's sites, in the structure's order.", "The formation energy is relative to graphite, H₂ molecules, O₂ molecules and N₂ molecules.", "Our list of phases has no other structure of this formula, so none was compared.", "In a crystal of molecules, the gap in r²SCAN+rVV10 was typically 35 to 45% narrower than by G₀W₀ in our tests."], "structure": {"cell": {"a": 9.69, "b": 7.256, "c": 10.452, "beta": 108.19}, "sites": [["C", "2a", 0.0058, -0.001, 0.3188], ["C", "2a", 0.0107, 0.6796, 0.6063], ["C", "2a", 0.0164, 0.8781, 0.7917], ["C", "2a", 0.0295, 0.2086, 0.1437], ["C", "2a", 0.0479, 0.537, 0.8342], ["C", "2a", 0.1124, 0.5, 0.2838], ["C", "2a", 0.1321, 0.2647, 0.4624], ["C", "2a", 0.1897, 0.4131, 0.4163], ["C", "2a", 0.2068, 0.5863, 0.8748], ["C", "2a", 0.2373, 0.7251, 0.779], ["C", "2a", 0.3056, 0.5159, 0.9823], ["C", "2a", 0.3254, 0.4534, 0.5166], ["C", "2a", 0.3435, 0.3204, 0.6209], ["C", "2a", 0.3564, 0.8623, 0.8438], ["C", "2a", 0.4312, 0.5899, 0.5306], ["C", "2a", 0.4339, 0.9603, 0.2517], ["C", "2a", 0.4628, 0.3236, 0.7372], ["C", "2a", 0.4495, 0.0918, 0.3538], ["H", "2a", 0.0263, 0.4226, 0.8928], ["H", "2a", 0.0596, 0.3885, 0.6596], ["H", "2a", 0.0674, 0.6482, 0.5334], ["H", "2a", 0.0888, 0.9579, 0.8751], ["H", "2a", 0.0722, 0.6378, 0.2963], ["H", "2a", 0.1193, 0.9548, 0.3504], ["H", "2a", 0.1838, 0.5166, 0.2215], ["H", "2a", 0.2039, 0.095, 0.635], ["H", "2a", 0.2766, 0.4143, 0.0453], ["H", "2a", 0.2718, 0.6488, 0.7037], ["H", "2a", 0.3238, 0.96, 0.9088], ["H", "2a", 0.3396, 0.9667, 0.1624], ["H", "2a", 0.3872, 0.9374, 0.7665], ["H", "2a", 0.3671, 0.1973, 0.3414], ["H", "2a", 0.4186, 0.5544, 1.0062], ["H", "2a", 0.4196, 0.6936, 0.4531], ["H", "2a", 0.4531, 0.7904, 0.9048], ["H", "2a", 0.4748, 0.2242, 0.8171], ["O", "2a", 0.1154, 0.2126, 0.0804], ["N", "2a", 0.0996, 0.8177, 0.7018], ["N", "2a", 0.2244, 0.205, 0.5836]], "relaxed_in": "r²SCAN+rVV10", "before_relaxation": {"source": "a measured one from the Crystallography Open Database", "space_group": "P2_1", "cell": {"a": 9.821, "b": 7.317, "c": 10.846, "beta": 108.5}, "sites": [["C", "2a", 0.0045, 0, 0.3172], ["C", "2a", 0.013, 0.678, 0.6113], ["C", "2a", 0.0133, 0.8765, 0.7871], ["C", "2a", 0.033, 0.2083, 0.151], ["C", "2a", 0.0444, 0.5389, 0.8296], ["C", "2a", 0.1126, 0.4966, 0.2878], ["C", "2a", 0.1281, 0.2628, 0.4588], ["C", "2a", 0.1876, 0.4078, 0.4168], ["C", "2a", 0.2024, 0.5868, 0.8727], ["C", "2a", 0.2344, 0.7248, 0.782], ["C", "2a", 0.297, 0.5167, 0.9749], ["C", "2a", 0.32, 0.4461, 0.5143], ["C", "2a", 0.3362, 0.315, 0.6134], ["C", "2a", 0.3483, 0.8624, 0.85], ["C", "2a", 0.4272, 0.5797, 0.5307], ["C", "2a", 0.4434, 0.9492, 0.2631], ["C", "2a", 0.4549, 0.3151, 0.726], ["C", "2a", 0.4565, 0.0756, 0.3593], ["H", "2a", 0.0251, 0.4352, 0.8787], ["H", "2a", 0.0533, 0.403, 0.664], ["H", "2a", 0.0625, 0.6486, 0.5483], ["H", "2a", 0.0761, 0.9505, 0.8578], ["H", "2a", 0.0783, 0.6168, 0.3014], ["H", "2a", 0.1041, 0.9613, 0.3462], ["H", "2a", 0.179, 0.5106, 0.2386], ["H", "2a", 0.198, 0.1023, 0.625], ["H", "2a", 0.2686, 0.4322, 0.026], ["H", "2a", 0.2706, 0.657, 0.7209], ["H", "2a", 0.3093, 0.9474, 0.8974], ["H", "2a", 0.3638, 0.9538, 0.1885], ["H", "2a", 0.3793, 0.9273, 0.7867], ["H", "2a", 0.3839, 0.1614, 0.3494], ["H", "2a", 0.3929, 0.5513, 0.9967], ["H", "2a", 0.419, 0.6691, 0.4678], ["H", "2a", 0.4286, 0.8, 0.9092], ["H", "2a", 0.4649, 0.2283, 0.7909], ["O", "2a", 0.1189, 0.2124, 0.093], ["N", "2a", 0.0989, 0.8165, 0.7042], ["N", "2a", 0.218, 0.2024, 0.5765]]}}, "values": {"formation_energy_eV_per_atom": -0.06, "energy_above_hull_meV_per_atom": 181, "cohesive_energy_eV_per_atom": 5.02, "band_gap_eV": 3.1, "gap_is_direct": true, "least_direct_gap_eV": 3.1, "density_g_per_cm3": 1.32, "volume_Å3_per_atom": 8.95, "magnetic_order": "none", "covalent_groups_of_non_metals_per_formula_unit": {"C18H18N2O": 1}, "dimensions_of_bonding": 0, "is_polar": true, "nearest_neighbours_Å": {"H–N": 1.02, "C–H": 1.08, "C–O": 1.21, "C–C": 1.33, "C–N": 1.37}, "neighbours": {"C1 and C6": "2 H at 1.09 to 1.10 Å (107 to 108° apart) and 2 C at 1.49 to 1.56 Å (C–C–C 108 to 109°)", "C2, C3 and C10": "1 H at 1.09 to 1.10 Å, 2 C at 1.48 to 1.56 Å and 1 N at 1.48 to 1.49 Å", "C4": "1 O at 1.21 Å and 2 C at 1.51 and 1.53 Å", "C5": "1 H at 1.09 Å and 3 C (2 at 1.51 and 1 at 1.54 Å)", "C7 and C13": "2 C at 1.37 to 1.48 Å and 1 N at 1.37 to 1.38 Å", "C8 and C12": "3 C at 1.37 to 1.49 Å", "C9": "3 C (1 at 1.33 and 2 at 1.51 Å)", "C11": "2 H at 1.08 Å (118° apart) and 1 C at 1.33 Å", "C14": "3 H at 1.09 Å and 1 C at 1.51 Å", "C15, C16, C17 and C18": "1 H at 1.08 to 1.09 Å and 2 C at 1.39 to 1.40 Å (C–C–C 118 to 121°)", "H1, H2, H3, H4, H5, H6, H7, H9, H10, H11, H12, H13, H14, H15, H16, H17 and H18": "1 C at 1.08 to 1.10 Å", "H8": "1 N at 1.02 Å, facing 1 N at 2.45 Å (N–H···N 164°)", "O": "1 C at 1.21 Å", "N1": "3 C (1 at 1.48 and 2 at 1.49 Å)", "N2": "1 H at 1.02 Å and 2 C at 1.37 and 1.38 Å (C–N–C 108°)"}, "lowest_mixture_of_other_formulas": [{"formula": "C", "share_of_atoms": 0.397}, {"formula": "CH4", "space_group": "I-43m", "share_of_atoms": 0.321, "formation_energy_eV_per_atom": -0.258, "structure_is_from": "the Materials Project"}, {"formula": "NH3·H2O", "space_group": "Pbca", "share_of_atoms": 0.179, "formation_energy_eV_per_atom": -0.675}, {"formula": "NH3", "space_group": "P2_13", "share_of_atoms": 0.103, "formation_energy_eV_per_atom": -0.365, "structure_is_from": "the Materials Project"}], "energy_above_that_mixture_meV_per_atom": 181}, "measured": ["Measured at 295 K: a = 9.821 Å, b = 7.317 Å, c = 10.846 Å and β = 108.50° (Edwankar et al., Organic letters, 2011; COD 1502478). The relaxed volume is 5.5% smaller. In the measured cell, the relaxed fractional coordinates put every atom but H within 0.15 Å of its measured place, and every H within 0.32 Å. A measured place of H is often rough, above all where it was found with X-rays, which hardly see H and put it too near the atom that it is bonded to."], "notes_on_the_results": {"notes": ["DFT reaches this structure both by itself and after a learned potential has taken the relaxation's first steps. No distortion of lower symmetry was looked for, except any that an order of spins or orbitals brings, so the crystal may be unstable against one.", "Its volume ends 6% smaller than in the measured structure from which it began. The calculation leaves out thermal and zero-point expansion.", "The strongest bonds, judged by their lengths, form separate C₁₈H₁₈ON₂ groups, and the shortest contact between those is H–H at 2.19 Å. Between atoms other than H it is C–O at 3.24 Å.", "No moments survive from a start with parallel spins.", "The band gap is direct, at the zone-boundary point k = (0.5, 0, 0). The valence bands are as high at a point near k = (0.19, 0, 0.25), to within 0.01 eV. Here k is in the reciprocal axes of the conventional cell."]}, "run_times": {"relaxation_and_ground_state": ["The learned potential PET-MAD, first guess at the structure, which DFT may not use (78 atoms): 65 s on 4 vCPUs (Intel Xeon).", "r²SCAN+rVV10 single point, 2 runs (78 atoms, 18 k-points, spin-polarised): 13 to 49 s each on 16 vCPUs.", "r²SCAN+rVV10 relaxation, 4 runs (78 atoms): from 27 s (18 k-points, 13 steps) to 50 s (60 k-points, 2 steps) on 16 vCPUs, summing to 2.5 min.", "r²SCAN+rVV10 single point with band energies, 2 runs (78 atoms, 18 k-points): 34 s (bands at 28 k-points) and 44 s (bands at 52 k-points) on 16 vCPUs (Intel Xeon).", "Together these used 81 vCPU-minutes."]}}